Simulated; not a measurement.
{"formula": "CaLa3Mn4O10", "space_group": "Pc", "property": "magnetic ordering temperature, exchange couplings and magnons", "method": {"name": "r²SCAN linear response, with a classical Monte Carlo", "program": "The DFT code and UppASD 6.0.2"}, "notes": ["These values belong to the calculated collinear order, which may well not be the real one, and another order would have others.", "The spins are turned slightly, with all the electrons free to relax, and the energy is mapped on E = −Σ J e·e over pairs of unit vectors, so a positive J favours parallel spins.", "The response leaves out the U with which the crystal was relaxed.", "The model leaves out anisotropy, which can hold a collinear order against a small gain.", "The Curie–Weiss temperature is much rougher than an ordering temperature, and can have the wrong sign where couplings compete.", "A coupling's neighbours are the number of such pairs that an atom of its first site has, on average.", "An element's sites are numbered as they come in the structure.", "The remaining notes are on the crystal's structure and ground state.", "In our tests on oxides, the gap in r²SCAN with a U missed measured ones by 0.5 eV on average, and was about as often too wide as too narrow.", "r²SCAN+U can choose the wrong magnetic order, or give one to a crystal that really has none."], "caution": "Some of these results are doubtful; see the notes after them.", "structure": {"cell": {"a": 5.644, "b": 5.545, "c": 16.963, "beta": 108.89}, "sites": [["Ca", "2a", -0.0085, 0.2154, -0.0009], ["La", "2a", 0.2523, 0.22, 0.2684], ["La", "2a", 0.4599, 0.2771, 0.5006], ["La", "2a", 0.735, 0.2768, 0.7762], ["Mn", "2a", 0.0632, 0.3012, 0.6336], ["Mn", "2a", 0.3628, 0.2515, 0.8899], ["Mn", "2a", 0.6531, 0.2061, 0.1317], ["Mn", "2a", 0.8645, 0.2483, 0.3897], ["O", "2a", -0.0019, 0.3324, 0.1325], ["O", "2a", 0.0538, 0.0242, 0.868], ["O", "2a", 0.081, 0.2011, 0.5236], ["O", "2a", 0.1146, 0.457, 0.3664], ["O", "2a", 0.2952, 0.2259, 0.7501], ["O", "2a", 0.4109, 0.2913, 0.0203], ["O", "2a", 0.6006, 0.038, 0.3999], ["O", "2a", 0.6383, 0.2851, 0.2457], ["O", "2a", 0.6735, 0.4757, 0.9057], ["O", "2a", 0.7206, 0.1651, 0.6374]], "relaxed_in": "r²SCAN+U (U = 1.7 eV on Mn)", "starting_structure": "a calculated one from the Materials Project"}, "values": {"neel_temperature_K": null, "mean_field_temperature_K": null, "curie_weiss_temperature_K": -179, "model_keeps_the_order": false, "magnon_bandwidth_meV": null, "mean_spins_with_what_they_induce_μB": {"Mn1": 4.94, "Mn2": 4.75, "Mn3": 4.95, "Mn4": 4.2}, "chief_couplings": [{"pair": "Mn1–Mn3", "distance_Å": 3.57, "neighbours": 1, "spins": "opposed", "J_meV": -20.0}, {"pair": "Mn1–Mn3", "distance_Å": 3.64, "neighbours": 1, "spins": "opposed", "J_meV": -16.1}, {"pair": "Mn2–Mn3", "distance_Å": 3.9, "neighbours": 1, "spins": "parallel", "J_meV": -19.7}, {"pair": "Mn1–Mn4", "distance_Å": 3.93, "neighbours": 1, "spins": "opposed", "J_meV": -22.4}, {"pair": "Mn2–Mn4", "distance_Å": 3.96, "neighbours": 2, "spins": "parallel", "J_meV": 14.1}, {"pair": "Mn2–Mn4", "distance_Å": 3.96, "neighbours": 1, "spins": "parallel", "J_meV": 8.6}, {"pair": "Mn2–Mn4", "distance_Å": 3.96, "neighbours": 1, "spins": "parallel", "J_meV": 4.7}, {"pair": "Mn1–Mn2", "distance_Å": 4.13, "neighbours": 1, "spins": "parallel", "J_meV": -12.5}, {"pair": "Mn3–Mn4", "distance_Å": 4.15, "neighbours": 1, "spins": "opposed", "J_meV": -16.0}]}, "ground_state": {"method": "r²SCAN+U", "program": "dft", "energy_above_hull_meV_per_atom": 35, "magnetic_order": "antiferromagnetic"}, "notes_on_the_results": {"notes": ["In this calculation it is an insulator. The moments on O2 (0.10 μB), O4 (0.10 μB), O5 (0.13 μB), O6 (0.16 μB), O7 (0.11 μB) and O9 (0.11 μB) count as induced, and not as spins. Induced moments are by Hirshfeld's partitioning.", "All of one atom's couplings add up to: Mn1 +37.5, Mn2 +4.41, Mn3 +23.3, Mn4 +81.1 meV. In such a sum each counts as positive where it favours this order. The model fades them out between 7 and 14 Å, and each sum is of the faded ones, though the chief couplings are given whole. In the model, parallel spins lie 39 meV per spin above this order, with the structure held.", "Cooled in UppASD, the model ends in a spiral or canted state, 7.4 meV per spin below this order. That gain is 28.9% of the cooled state's energy. In that state the Mn2–Mn3 pairs at 3.90 Å that are parallel in this order have a mean cosine of −0.67, and the Mn1–Mn2 pairs at 4.13 Å that are parallel in this order have a mean cosine of −0.77.", "In a classical Monte Carlo (UppASD) the cooled state orders at 73 K, against 205 K in mean field. Since that state isn't the collinear order that was calculated, neither of its temperatures is given as a value. Couplings from small turns may not hold so far from the calculated order, so they suggest only that turning some spins would lower it.", "The response is on a k-mesh of 50 points, with a smearing of 0.05 eV.", "With the same couplings, quantum spins that all had one S would have mean-field and Curie–Weiss temperatures (S + 1)/S times as large as these classical ones. But the model's moments differ in size, and if the real spins do too, no such factor holds.", "For Cr, Mn, Fe and Ni, r²SCAN's couplings are usually too strong (judging by Alaei et al., arXiv:2504.15764). Classical spins order too low, which partly hides that in the temperature."]}, "run_times": {"this_property": ["r²SCAN single point (36 atoms, 32 k-points, spin-polarised, light settings): 71 s on 16 vCPUs (Intel Xeon).", "r²SCAN single point with exchange couplings (36 atoms, 50 k-points, spin-polarised): 21 min on 16 vCPUs (Intel Xeon).", "UppASD, classical Heisenberg Monte Carlo temperature scan with the model's ground state (8 spins and 710 couplings per cell, supercells of some thousands of spins): 2.4 min on 2 vCPUs (AMD EPYC).", "Together these used 5.9 vCPU-hours."]}}